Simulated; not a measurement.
{"formula": "KCrF3", "space_group": "C2/m", "property": "relaxed structure and formation energy", "method": {"name": "r²SCAN+U (U = 1 eV on Cr)", "program": "dft", "known_error": "On oxides and halides with a U in our tests, it missed measured formation enthalpies by 0.03 eV per atom and volumes by 1% on average. Its competing phases and elements may have used any of our builds. Put on one zero, their energies agreed within 0.13 meV per atom in nine of ten, but about one magnetic run in fifty ended in another state."}, "notes": ["A learned potential took the relaxation's first steps, and DFT finished it. No distortion of lower symmetry was looked for, except any that an order of spins or orbitals brings, so the crystal may be unstable against one.", "The hull is built from a list of measured and predicted phases of these elements, in the same method. Most of those were relaxed by a learned potential and then loosely by DFT, which in a few left the potential's cell as it was.", "The energies of the metals with a U, and of O₂, F₂ and Cl₂, each have a shift that is fitted to measured formation enthalpies.", "In our tests on fluorides of Cr and Co, the method favoured the metal's higher valence by about 0.2 eV per metal atom, which bears on the energy above the hull.", "A label such as Cr1 counts that element's sites, in the structure's order.", "The formation energy is relative to bcc K, Cr's fitted energy and F₂'s fitted energy.", "Its gap is called direct or indirect in the zone of the magnetic cell, which is twice as large as the crystal's primitive cell and folds its bands.", "In our tests on five chlorides and bromides, the gap in r²SCAN with a U was up to 1.5 eV too narrow. We have tested no fluoride, whose gap may be several eV too narrow.", "r²SCAN+U can choose the wrong magnetic order, or give one to a crystal that really has none."], "caution": "Some of these results are doubtful; see the notes after them.", "structure": {"cell": {"a": 7.893, "b": 8.657, "c": 5.813, "beta": 132.88}, "sites": [["K", "4g", 0, 0.2477, 0], ["Cr", "2c", 0, 0, 0.5], ["Cr", "2d", 0, 0.5, 0.5], ["F", "4h", 0, 0.2278, 0.5], ["F", "4i", 0.2071, 0, 0.4138], ["F", "4i", 0.3127, 0, 0.0447]], "relaxed_in": "r²SCAN+U (U = 1 eV on Cr)", "before_relaxation": {"source": "a measured one from the Crystallography Open Database", "space_group": "C2/m", "cell": {"a": 7.977, "b": 8.575, "c": 5.826, "beta": 133.11}, "sites": [["K", "4g", 0, 0.2484, 0], ["Cr", "2c", 0, 0, 0.5], ["Cr", "2d", 0, 0.5, 0.5], ["F", "4h", 0, 0.2305, 0.5], ["F", "4i", 0.22, 0, 0.442], ["F", "4i", 0.298, 0, 0.037]]}}, "values": {"formation_energy_eV_per_atom": -2.874, "energy_above_hull_meV_per_atom": 43, "band_gap_eV": 2.1, "gap_is_direct": false, "least_direct_gap_eV": 2.13, "density_g_per_cm3": 3.38, "volume_Å3_per_atom": 14.56, "magnetic_order": "antiferromagnetic", "kind_of_order_is_decided_in_this_method": true, "net_moment_μB_per_formula_unit": 0.0, "dimensions_of_bonding": 3, "is_polar": false, "nearest_neighbours_Å": {"Cr–F": 1.97, "K–F": 2.75}, "neighbours": {"K": "12 F at 2.75 to 3.32 Å [distorted KF₁₂ cuboctahedron]", "Cr1": "6 F (2 at 1.97, 2 at 2.01 and 2 at 2.34 Å) [CrF₆ octahedron, uneven bonds]", "Cr2": "6 F (2 at 1.97, 2 at 2.01 and 2 at 2.36 Å) [CrF₆ octahedron, uneven bonds]", "F1": "2 Cr at 1.97 and 2.36 Å (180° apart) and 4 K at 2.91 Å", "F2": "2 Cr at 2.01 Å (159° apart) and 4 K (2 at 2.78 and 2 at 3.32 Å)", "F3": "2 Cr at 1.97 and 2.34 Å (163° apart) and 4 K (2 at 2.75 and 2 at 3.14 Å)"}, "shortest_distances_of_other_pairs_Å": {"K–Cr": 3.61, "Cr–Cr": 3.95, "K–K": 3.95}, "lowest_mixture_of_other_formulas": [{"formula": "K2CrF5", "space_group": "Pnma", "share_of_atoms": 0.533, "formation_energy_eV_per_atom": -3.136, "structure_is_by_analogy": true}, {"formula": "KCrF4", "space_group": "Pnma", "share_of_atoms": 0.4, "formation_energy_eV_per_atom": -3.113, "structure_is_from": "the Materials Project"}, {"formula": "Cr", "share_of_atoms": 0.067}], "energy_above_that_mixture_meV_per_atom": 43}, "measured": ["Measured at an unlisted temperature: a = 7.977 Å, b = 8.575 Å, c = 5.826 Å and β = 133.11° (Journal of the American Chemical Society 128, 16435, 2006; COD 4124106). The relaxed volume is the same. In the measured cell, the relaxed fractional coordinates put every atom within 0.12 Å of its measured place.", "The measured magnetic order is antiferromagnetic, canted, with weak ferromagnetism, at 2.5 K, by neutron diffraction, on a polycrystal (Xiao et al., arXiv:1009.3239, 2010).", "The measured ordered moment of its Cr atoms is 3.34 μB, at 10 K, by neutron diffraction, on a polycrystal (Xiao et al., arXiv:1009.3239, 2010).", "The measured Néel temperature is 79.5 K, where incommensurate order sets in, from the heat capacity, on a polycrystal (Xiao et al., arXiv:1009.3239, 2010).", "A real order can be non-collinear, or repeat over a longer distance than any of the few arrangements that are calculated.", "An ordered moment that is measured by neutrons includes the orbital part, and in an antiferromagnet is lowered by zero-point fluctuations of the spins, while a calculated one is the spin within a sphere.", "Measured: volume 14.55 Å³/atom (diffraction)."], "notes_on_the_results": {"notes": ["Through its 6 F, each Cr shares corners with 6 Cr (Cr–F–Cr 159 to 180°). That count leaves out K.", "Another structure of this formula, a measured one (COD 4124105) in space group I4/mcm, lies 4 meV per atom above the crystal, which counts as a tie, and has nearly the same volume.", "The relaxed crystal is itself among the listed phases, one from the Materials Project, and the Materials Project or the COD lists a sample in its space group.", "The lowest calculated mixture of competing phases rests on the fitted energy of Cr, with which that metal's compounds are usually off by 0.1 eV for each of its atoms, and seldom by over 0.3. Alloys and other metal-rich compounds of Cr are left out in r²SCAN+U, and one of them might lower the mixture.", "Occupations of the d shells' natural orbitals, out of 1 for each spin, with U = 1 eV on Cr: Cr1, majority 0.99 × 2, 0.98, 0.94, 0.19 and minority 0.13, 0.07, 0.06, 0.04 × 2; Cr2, majority 0.99 × 2, 0.98, 0.94, 0.19 and minority 0.13, 0.07, 0.06, 0.04 × 2.", "The electrons with a U may settle in several states, and this is the lowest that a search found in this cell."]}, "run_times": {"relaxation_and_ground_state": ["r²SCAN+U single point, 17 runs (spin-polarised): from 8 s (10 atoms, 60 k-points, light settings) to 17 s (20 atoms, 24 k-points, light settings) on 4 vCPUs (AMD EPYC), summing to 3.5 min.", "r²SCAN+U single point, 2 runs (spin-polarised): 9 s (10 atoms, 288 k-points) and 13 s (20 atoms, 144 k-points) on 16 vCPUs (AMD EPYC).", "r²SCAN+U search for the lowest filling of the orbitals, 2 runs (spin-polarised, light settings): 11 s (10 atoms, 16 k-points) and 12 s (20 atoms, 8 k-points) on 4 vCPUs (AMD EPYC).", "r²SCAN+U relaxation, 2 runs (spin-polarised): 20 s (10 atoms, 4×4×4 k-mesh, 7 steps) and 30 s (20 atoms, 144 k-points, 5 steps) on 16 vCPUs.", "r²SCAN+U single point with band energies, 2 runs (20 atoms, 144 k-points, spin-polarised): 19 s (bands at 32 k-points) and 22 s (bands at 77 k-points) on 16 vCPUs (AMD EPYC).", "Together these used 46 vCPU-minutes."]}}